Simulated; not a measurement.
{"formula": "La2AlN3", "space_group": "C2/c", "property": "electric field gradients and quadrupole couplings", "method": {"name": "r²SCAN", "program": "dft", "known_error": "In our tests on 74 crystals, 83 quadrupole couplings of various elements lay typically 10% from the measured ones, and within 25% four times in five, though small ones can be far off."}, "notes": ["The gradients are for atoms at rest. Vzz is the tensor's principal value of largest size. A coupling is the size of eQVzz/h, for the isotope's tabulated quadrupole moment Q (Stone, IAEA, INDC(NDS)-0833, 2021). A site's number counts its element's sites in the structure's order.", "The remaining notes are on the crystal's structure and ground state.", "The gap in r²SCAN is typically 20 to 30% too narrow, by our tests."], "caution": "Some of these results are doubtful; see the notes after them.", "structure": {"cell": {"a": 5.668, "b": 10.857, "c": 11.972, "beta": 92.86}, "sites": [["La", "8f", 0.2434, 0.1053, 0.425], ["La", "8f", 0.2438, 0.206, 0.8502], ["Al", "8f", 0.2363, 0.4994, 0.3347], ["N", "4e", 0, 0.5855, 0.25], ["N", "4e", 0, 0.9995, 0.25], ["N", "8f", 0.178, 0.3285, 0.369], ["N", "8f", 0.2213, 0.0984, 0.0341]], "relaxed_in": "r²SCAN", "starting_structure": "a calculated one from the Alexandria database"}, "values": {"sites": {"La1": {"Vzz_1e21_V_per_m2": -14.7, "asymmetry": 0.42, "isotope": "139La", "quadrupole_coupling_size_MHz": 73.2, "highest_NQR_line_MHz": 15.4}, "La2": {"Vzz_1e21_V_per_m2": -15.6, "asymmetry": 0.12, "isotope": "139La", "quadrupole_coupling_size_MHz": 77.6, "highest_NQR_line_MHz": 16.6}, "Al": {"Vzz_1e21_V_per_m2": 0.83, "asymmetry": 0.69, "Vzz_axis": "at 66° to its shortest bond (to N)", "isotope": "27Al", "quadrupole_coupling_size_MHz": 2.95, "highest_NQR_line_MHz": 0.821}, "N1": {"Vzz_1e21_V_per_m2": 2.29, "asymmetry": 0.26, "isotope": "14N", "quadrupole_coupling_size_MHz": 1.13, "highest_NQR_line_MHz": 0.923}, "N2": {"Vzz_1e21_V_per_m2": 1.55, "asymmetry": 0.95, "isotope": "14N", "quadrupole_coupling_size_MHz": 0.767, "highest_NQR_line_MHz": 0.757}, "N3": {"Vzz_1e21_V_per_m2": -0.71, "asymmetry": 0.75, "isotope": "14N", "quadrupole_coupling_size_MHz": 0.349, "highest_NQR_line_MHz": 0.327}, "N4": {"Vzz_1e21_V_per_m2": 1.79, "asymmetry": 0.55, "isotope": "14N", "quadrupole_coupling_size_MHz": 0.885, "highest_NQR_line_MHz": 0.785}}}, "ground_state": {"method": "r²SCAN", "program": "dft", "energy_above_hull_meV_per_atom": 0, "magnetic_order": "none"}, "notes_on_the_results": {"notes": ["By Löwdin's projections, Al's p orbital along the axis of Vzz holds 0.51 electrons, and the two across it 0.52 each on average. These counts move charge from anions to cations, so they compare only between sites with like neighbours, and to about 0.03 electron. In our tests an imbalance of under 0.2 electron followed the gradient poorly.", "Where the asymmetry is near 1, Vzz's sign and axis say little."]}, "run_times": {"this_property": ["r²SCAN single point with electric field gradients (24 atoms, 120 k-points): 10 s on 16 vCPUs (AMD EPYC).", "r²SCAN single point (24 atoms, 120 k-points): 15 s on 16 vCPUs (AMD EPYC).", "Together these used 6.7 vCPU-minutes."]}}